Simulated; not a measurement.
{"formula": "K2AgSnCl8", "space_group": "P-1", "property": "effective masses", "method": {"name": "r²SCAN+rVV10 without spin–orbit coupling or phonons, as the bare bands' conductivity masses, averaged over each edge's carriers at 300 K", "program": "The DFT code and BoltzTraP2 26.3.1"}, "notes": ["A carrier's mass is the harmonic mean over directions.", "The distance to the next band is the least at one k-point, among the states within 0.1 eV of the edge.", "The moments are held in their order, which a real crystal may have lost at 300 K. Another order, even of nearly the same energy, can halve or double a heavy mass.", "Values are capped at 50 mₑ. A heavier mass is only rough, and the interpolation's noise can make it far too light.", "The remaining notes are on the crystal's structure and ground state.", "Without a U, the gap in r²SCAN+rVV10 of a compound with moments on an open d shell can be several times too narrow.", "r²SCAN+rVV10 can choose the wrong magnetic order, or give one to a crystal that really has none."], "caution": "Some of these results are doubtful; see the notes after them.", "values": {"electron_mass_mₑ": 28, "electron_masses_by_direction_mₑ": {"at 3° from [1−10]": 10, "at 11° from [110]": "over 50", "at 5° from the normal to the ab plane": "over 50"}, "electron_density_of_states_mass_mₑ": 11, "effective_density_of_conduction_states_at_300_K_per_cm3": 9e+20, "distance_to_the_next_conduction_band_of_its_spin_eV": 1.75, "hole_mass_mₑ": 29, "hole_masses_by_direction_mₑ": {"at 7° from [1−10]": 13, "at 12° from [111]": "over 50", "at 17° from [11−1]": "over 50"}, "hole_density_of_states_mass_mₑ": 12, "effective_density_of_valence_states_at_300_K_per_cm3": 1e+21, "distance_to_the_next_valence_band_of_its_spin_eV": 0.21}, "structure": {"cell": {"a": 6.52, "b": 7.212, "c": 7.966, "alpha": 77.68, "beta": 76.35, "gamma": 71.51}, "sites": [["K", "2i", 0.4041, 0.3642, 0.2873], ["Ag", "1a", 0, 0, 0], ["Sn", "1b", 0, 0, 0.5], ["Cl", "2i", 0.2514, 0.0163, 0.2091], ["Cl", "2i", 0.1733, 0.6479, 0.5642], ["Cl", "2i", 0.2527, 0.0769, 0.6387], ["Cl", "2i", 0.1851, 0.6579, 1.0073]], "relaxed_in": "r²SCAN+rVV10", "starting_structure": "a calculated one from the Alexandria database"}, "ground_state": {"method": "r²SCAN+rVV10", "program": "dft", "energy_above_hull_meV_per_atom": 68, "magnetic_order": "antiferromagnetic"}, "notes_on_the_results": {"notes": ["Electrons: 10.4 mₑ at 3° from [1−10], 120 at 11° from [110] and 480 at 5° from the normal to the ab plane, with a harmonic mean of 28.0. Their density-of-states mass, with all bands and valleys, is 10.9 mₑ. At the edge's own wavevector, the next band of its spin lies 1.88 eV higher. Among the states within 0.1 eV of the edge, that vertical distance falls to about 1.75 eV.", "Holes: 12.7 mₑ at 7° from [1−10], 63 at 12° from [111] and 130 at 17° from [11−1], with a harmonic mean of 29.3. Their density-of-states mass, with all bands and valleys, is 11.9 mₑ. At the edge's own wavevector, the next band of its spin lies 0.22 eV lower. Among the states within 0.1 eV of the edge, that vertical distance falls to about 0.21 eV.", "The gap of these bands, 0.66 eV, is well under HSE06's, 1.62, so their edges may be other states than the real ones, or have other shapes.", "The magnetic cell is twice as large as the crystal's primitive cell. That folds the bands, so the next band can be the same one, brought from another wavevector.", "The remaining notes are on the crystal's structure and ground state.", "The crystal's relaxation moved far from the starting structure."], "on_the_method": {"known_error": "We have no test on magnets or on bands as narrow as its electrons' and holes', whose masses depend strongly on the functional, and whose real carriers often hop as small polarons."}}, "run_times": {"this_property": ["r²SCAN+rVV10 single point with band energies, 5 runs (24 atoms, 60 k-points, spin-polarised): from 48 s (bands at 1 k-point) to 3.7 min (bands at 320 k-points) on 16 vCPUs (Intel Xeon), summing to 10 min.", "BoltzTraP2, band interpolation and Boltzmann transport (24 atoms, 10 bands, 57 irreducible k-points): 3 s on 4 vCPUs (AMD EPYC).", "Together these used 2.8 vCPU-hours."]}}